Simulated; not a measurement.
{"formula": "TlCuScF6", "space_group": "C2", "property": "band gap", "method": {"name": "HSE06, without phonons or spin–orbit coupling, but for the values that name the coupling", "program": "dft", "known_error": "In our tests on 44 magnetic insulators of 3d metals, HSE06 missed the measured gap, mostly an edge of absorption, by 0.7 eV on average, and was usually too wide."}, "notes": ["The least direct gap is taken within one spin.", "HSE06's band edges were sought on its k-mesh, at points where the ground state's bands lie at or near their edges, and where its own levels pointed to a narrower gap. So a place that symmetry doesn't fix is usually taken from those bands, and is only rough.", "Excitations within a partly filled d shell can absorb light far below this gap.", "That is with the moments along c, and is only an estimate, since a magnet's band edges may be other states in the two methods.", "Coordinates of k are in the reciprocal axes of the conventional cell.", "The remaining notes are on the crystal's structure and ground state.", "r²SCAN can choose the wrong magnetic order, or give one to a crystal that really has none."], "caution": "The crystal's structure or ground state is in some doubt; see the notes after the results.", "values": {"band_gap_eV": 4.25, "gap_type": "between opposite spins", "valence_top_at": "near k = (0.25, 0.75, 0.17)", "conduction_bottom_at": "near k = (0.32, 1, −0.31)", "least_direct_gap_eV": 4.33, "least_direct_gap_at": "near k = (0.5, 0, −0.33)", "band_gap_with_spin_orbit_eV": 4.24, "sizes_of_the_largest_moments_within_atomic_spheres_μB": {"Cu": 0.83}}, "structure": {"cell": {"a": 5.616, "b": 9.196, "c": 5.983, "beta": 92.06}, "sites": [["Tl", "2a", 0, 0, 0], ["Cu", "2b", 0, 0.3283, 0.5], ["Sc", "2b", 0, 0.6662, 0.5], ["F", "4c", 0.1216, 0.4862, 0.6796], ["F", "4c", 0.1646, 0.798, 0.7126], ["F", "4c", 0.1866, 0.1849, 0.6627]], "relaxed_in": "r²SCAN", "starting_structure": "a calculated one from the Alexandria database"}, "ground_state": {"method": "r²SCAN", "program": "dft", "energy_above_hull_meV_per_atom": 56, "band_gap_eV": 1.55, "band_gap_with_spin_orbit_eV": 1.54, "magnetic_order": "ferromagnetic", "kind_of_order_is_decided_in_this_method": false}, "notes_on_the_results": {"notes": ["The valence top is in the majority spin, and the conduction bottom in the other.", "The gap with spin–orbit coupling is HSE06's, less the 0.01 eV that the coupling takes from the gap in r²SCAN on this structure.", "The remaining notes are on the crystal's structure and ground state.", "The magnetic order is undecided, since the lowest states are too close to rank with confidence."]}, "run_times": {"this_property": ["HSE06 single point with band energies (9 atoms, 48 k-points, bands at 6 k-points, spin-polarised): 63 s on 16 vCPUs (Intel Xeon)."]}}